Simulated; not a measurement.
{"formula": "Y5Te6", "space_group": "C2/m", "property": "Bader charges", "method": {"name": "r²SCAN+rVV10, with Bader's analysis of the density", "program": "our DFT code", "known_error": "In our tests on over 100 crystals, our DFT code's and VASP's mean charges of an element differed by 0.01 e in the median, and by about 0.3 e at most, in perchlorates, where our DFT code's match a calculation with all the electrons."}, "notes": ["A Bader charge is not an oxidation state: in a salt it's usually smaller, and in an alloy it also counts how the atoms share the space.", "Our own script averages the atoms' charges, and gives any maximum of the density on a bond between two like atoms of a non-metal or metalloid to those atoms.", "Electrons between the atoms, as in an electride, count as an atom's unless the density has a maximum there.", "The values leave out spin–orbit coupling."], "values": {"mean_charges_e": {"Y": 1.72, "Te": -1.43}, "mean_basin_volumes_Å3": {"Y": 16.8, "Te": 42.7}}, "structure": {"cell": {"a": 7.476, "b": 12.916, "c": 7.481, "beta": 109.54}, "sites": [["Y", "2a", 0, 0, 0], ["Y", "4g", 0, 0.3312, 0], ["Y", "4h", 0, 0.1643, 0.5], ["Te", "4i", 0.2582, 0, 0.7452], ["Te", "8j", 0.2423, 0.338, 0.7432]], "relaxed_in": "r²SCAN+rVV10", "starting_structure": "a calculated one from the Alexandria database"}, "ground_state": {"method": "r²SCAN+rVV10", "program": "our DFT code", "energy_above_hull_meV_per_atom": 0, "magnetic_order": "none"}, "run_times": {"this_property": ["Our DFT code, r²SCAN+rVV10 single point with Bader charges (11 atoms, 256 k-points): 19 s on 16 vCPUs (AMD EPYC)."]}}